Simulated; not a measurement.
{"material": "amorphous Fe₈₇P₁₃", "nominal_atomic_percent": {"Fe": 87.0, "P": 13.0}, "how_its_cells_were_made": "The learned potential PET-OMat-S 1.0 cooled 4 melts of about 100 atoms (starting temperature 1600 to 1700 K) at 18 to 53 K/ps, with its pressure corrected to DFT's, to 45% of their starting temperature, and then to 300 K in a few ps. VASP, in r²SCAN at one k-point, with collinear spin from a ferromagnetic start, then relaxed each glass's atoms and volume at 0 K. So fast a quench leaves more disorder than a real glass has, and the composition may really crystallise or unmix.", "cell": "Number 4 of 4. One cell's values scatter about the glass's.", "atoms_in_the_cell": {"Fe": 85, "P": 12}, "structure": {"method": "A learned potential's quench, relaxed in r²SCAN by VASP.", "cubic_cell_side_angstrom": 10.526, "positions_angstrom": {"Fe": [[5.84, 8.4, 10.29], [2.1, 3.1, 3.02], [3.57, 3.66, 5.27], [6.98, 6.13, 0.14], [3.97, 10.11, 0.5], [7.74, 3.22, 7.78], [1.18, 0.95, 3.56], [1.31, 7.18, 10.0], [1.02, 4.63, 4.67], [7.0, 0.74, 7.12], [9.69, 3.03, 9.67], [10.34, 0.61, 5.91], [9.21, 0.47, 3.54], [8.65, 3.93, 1.51], [6.09, 1.43, 4.57], [8.4, 4.74, 5.78], [1.94, 4.34, 7.04], [4.98, 9.66, 4.97], [8.87, 5.34, 8.24], [5.05, 6.9, 8.6], [0.37, 5.13, 2.27], [2.87, 9.78, 3.07], [10.43, 2.14, 1.77], [1.1, 3.8, 0.43], [2.98, 0.47, 8.91], [4.46, 7.39, 3.57], [2.88, 5.09, 9.35], [0.82, 8.14, 6.19], [0.6, 1.05, 10.05], [2.83, 6.08, 5.37], [0.74, 9.13, 3.89], [7.52, 9.86, 5.34], [10.13, 3.25, 6.83], [0.13, 7.64, 1.67], [1.16, 9.61, 8.08], [10.05, 2.73, 4.09], [5.32, 10.38, 8.84], [10.01, 6.8, 4.31], [4.92, 3.29, 3.34], [2.39, 6.9, 7.7], [7.55, 1.88, 2.42], [7.19, 1.85, 9.81], [6.96, 7.38, 4.6], [4.31, 1.05, 6.5], [8.26, 8.48, 0.74], [5.43, 5.33, 4.86], [1.82, 7.03, 3.36], [3.12, 7.92, 1.39], [2.33, 1.28, 1.21], [5.45, 4.3, 9.26], [1.66, 2.33, 5.51], [3.7, 9.14, 7.25], [7.65, 9.96, 9.28], [8.84, 0.66, 0.6], [6.91, 10.13, 3.08], [6.44, 7.79, 2.11], [3.69, 3.74, 1.03], [6.44, 8.67, 7.21], [4.79, 7.32, 6.09], [9.33, 1.06, 8.31], [3.41, 5.2, 3.1], [1.24, 1.75, 7.77], [5.94, 3.33, 6.18], [9.56, 6.11, 10.49], [10.0, 9.16, 9.84], [9.11, 9.38, 7.43], [0.21, 10.08, 1.7], [3.57, 2.91, 7.84], [7.93, 7.56, 8.89], [2.23, 10.47, 5.77], [7.24, 3.8, 3.83], [8.26, 2.06, 5.57], [4.64, 1.85, 10.28], [8.4, 6.37, 2.27], [6.67, 5.88, 7.11], [3.41, 8.38, 9.47], [4.55, 6.1, 0.47], [5.95, 5.46, 2.45], [0.17, 5.82, 6.6], [8.82, 8.62, 3.04], [6.12, 3.42, 1.09], [6.38, 0.09, 0.78], [8.63, 7.22, 6.42], [4.29, 5.13, 7.15], [4.64, 1.22, 2.25]], "P": [[0.51, 4.68, 8.77], [7.74, 4.17, 9.93], [4.94, 9.35, 2.35], [10.29, 7.45, 8.25], [2.5, 2.58, 9.76], [9.49, 8.99, 5.17], [3.51, 1.4, 4.29], [2.23, 5.79, 1.16], [5.59, 2.13, 8.17], [2.85, 8.39, 5.03], [9.25, 4.78, 3.68], [1.75, 9.57, 0.04]]}}, "density": {"method": "The volume that VASP's r²SCAN gave after the learned potential's quench.", "known_error": "Against 31 measured amorphous metals it was 3% high on average, and its root-mean-square error in a change was 9%.", "g_per_cm3": 7.29}}